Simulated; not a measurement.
{"formula": "Tl2InSbCl6", "space_group": "R3", "property": "band gap", "method": {"name": "HSE06, without phonons or spin–orbit coupling, but for the values that name the coupling", "program": "dft", "known_error": "In our tests on 150 semiconductors to which it gave 1 to 4 eV, HSE06 missed the measured gap by 0.3 eV on average, and was up to about 1 eV too narrow in ionic ones."}, "notes": ["HSE06's band edges were sought on its k-mesh, at points where the ground state's bands lie at or near their edges, and where its own levels pointed to a narrower gap. So a place that symmetry doesn't fix is usually taken from those bands, and is only rough.", "The change that spin–orbit coupling makes to the gap is from HSE06 made self-consistent with it.", "In our tests on five halides of Tl or Pb, HSE06's gap with the coupling was 0.4 to 1.0 eV narrower than the measured one.", "Coordinates of k are in the reciprocal axes of the conventional cell."], "caution": "The crystal's structure or ground state is in some doubt; see the notes after the results.", "structure": {"cell": {"a": 8.055, "c": 15.949}, "sites": [["Tl", "3a", 0, 0, 0], ["Tl", "3a", 0, 0, 0.4695], ["In", "3a", 0, 0, 0.2505], ["Sb", "3a", 0, 0, 0.7354], ["Cl", "9b", -0.0289, 0.3798, 0.4746], ["Cl", "9b", 0.101, 0.6904, 0.3071]], "relaxed_in": "r²SCAN+rVV10", "starting_structure": "a calculated one from the Alexandria database"}, "values": {"band_gap_eV": 2.81, "gap_type": "indirect", "valence_top_at": "Γ", "conduction_bottom_at": "near k = (0.76, −0.58, 0.43)", "least_direct_gap_eV": 3.08, "least_direct_gap_at": "Γ", "band_gap_with_spin_orbit_eV": 2.67, "least_direct_gap_with_spin_orbit_eV": 2.79}, "ground_state": {"method": "r²SCAN+rVV10", "program": "dft", "energy_above_hull_meV_per_atom": 141, "band_gap_eV": 2.36, "band_gap_with_spin_orbit_eV": 2.23, "magnetic_order": "none"}, "notes_on_the_results": {"notes": ["The remaining notes are on the crystal's structure and ground state.", "The crystal's relaxation moved far from the starting structure."]}, "run_times": {"this_property": ["HSE06 single point with band energies, 2 runs (10 atoms): 25 s (3×3×3 k-mesh, bands at 3 k-points) and 35 s (50 k-points, bands at 4 k-points) on 16 vCPUs (Intel Xeon).", "HSE06+SOC single point with band energies (10 atoms, 3×3×3 k-mesh, bands at 3 k-points): 4.3 min on 16 vCPUs (Intel Xeon).", "Together these used 84 vCPU-minutes."]}}